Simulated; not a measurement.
{"reaction": "GaCl3(PH3) → GaCl3 + PH3", "what": "Loss of PH3 from trichloro(phosphine)gallium as a neutral molecule, in the gas", "ligands": {"PH3": "phosphine"}, "about": "Each species is calculated as one uncharged molecule in vacuum, in its lowest form found, whatever its form in a real solid, liquid or vapour. Molecules are chosen to fill series, and some have never been made.", "series": ["Loss of PH3 from MCl3(PH3) as a neutral molecule, in the gas", "Loss of L from GaCl3L as a neutral molecule, in the gas", "Loss of PH3 from Ga(PH3)Z3 as a neutral molecule, in the gas"], "method": {"program": "The DFT code, in Gaussian basis sets, with all electrons and scalar relativity (X2C).", "structures": "Shapes, conformers and spins were searched with the learned potential OrbMol-v2. The lowest few of each spin were then relaxed in PBE0-D3(BJ), which also gave the harmonic vibrations. That used x2c-TZVPPall on C and H, and the energies' basis on other atoms.", "energies": "Single points on those structures, each with a search for lower electronic states, in x2c-TZVPPall (quadruple zeta from K on) with added diffuse functions, and with no counterpoise correction. Open shells are unrestricted, and so is a singlet where that lowers it. Each species has the spin that is lowest in ωB97M-V, which is the main method. ωB97M(2) is a double hybrid.", "CCSD(T)": "On restricted Hartree–Fock orbitals, in x2c-TZVPPall, plus MP2's change on going to x2c-QZVPPall with added diffuse functions. Hf to Hg instead have cc-pwCVTZ-PP and cc-pwCVQZ-PP, with core potentials. The valence is correlated, with any shells just under it, and the rest is frozen. It isn't extrapolated to a complete basis.", "thermal_terms": "An ideal gas at 1 bar, of rigid rotors with PBE0-D3(BJ)'s unscaled harmonic vibrations. The entropy of modes under about 100 cm⁻¹ is damped by Grimme's formula. Only one conformer counts, so entropies and free energies of floppy molecules are rough. All the methods share these terms, and the spin–orbit shift.", "charges_and_bond_orders": "Intrinsic charges and spin populations come from the DFT code's own form of intrinsic atomic orbitals, and bond orders are Wiberg–Mayer indices in similar orbitals.", "spin_orbit_coupling": "Only degenerate radicals' first-order lowering is counted, from their PBE0 orbitals, or for a free atom from the DFT code's built-in PBE atom."}, "check_against_measurements": "On 25 measured binding enthalpies of neutral ligands (mostly CO on transition metals, and amines and ethers on group 13), ωB97M-V is off by a mean of 13 kJ/mol (12%), and misses the marks that were set beforehand. Its changes between like molecules are 52% off, and 23 of the 27 clear ones have the right sign. The other methods' mean errors are PBE0-D3(BJ) 14% (a miss), r²SCAN-D4 17% (a miss), ωB97M(2) 27% (a miss), CCSD(T) 9.9% on 18. CCSD(T)'s leaves out 2 cases with a free Cu atom or opposed spins, withheld by a rule made after this check showed that such values can be far off.", "check_of_the_search": "Of 139 random reactions that were searched again, with 2.5 times the effort and other random starts, 0 of 263 species and 2 of 32 saddles came out over 4 kJ/mol lower. The largest fall in a barrier was 41 kJ/mol (13%). The reaction enthalpies moved by a mean of 0.1 kJ/mol (0.04%). That leaves out 1 whose repeat hadn't ended.", "products_less_reactants": {"enthalpy_at_298_K_kJ_per_mol": {"ωB97M-V": 62.4, "PBE0-D3(BJ)": 71.7, "r²SCAN-D4": 69.7, "ωB97M(2)": 65.5, "CCSD(T)": 64.1}, "agreement": "The 5 values agree on its sign. They span 9 kJ/mol, or 15% of ωB97M-V's.", "its_parts_kJ_per_mol": {"ωB97M-V electronic energy": 69.8, "spin–orbit shift": 0.0, "PBE0-D3(BJ) zero-point energy": -7.7, "heating to 298 K": 0.3}, "PBE0-D3(BJ)_entropy_at_298_K_J_per_mol_K": 135, "ωB97M-V_Gibbs_energy_at_1_bar_kJ_per_mol": {"298 K": 22, "500 K": -7, "700 K": -35}, "D3(BJ)_dispersion's_part_of_PBE0's_value_kJ_per_mol": 11.7}, "the_broken_bond_in_PBE0-D3(BJ)": {"ligand": "PH3", "distances_Å": {"Ga–P": 2.48}, "bond_order": 0.56, "relaxed_force_constant_N_per_m": 68, "ligand's_intrinsic_charge_e": 0.38, "ligand's_Bader_charge_e": 0.21, "electronic_energy_to_part_the_unrelaxed_fragments_kJ_per_mol": 113, "their_relaxation_afterwards_kJ_per_mol": {"the rest": -24, "the ligand": -11}}, "ceilings_on_the_rate": {"method": "A rough ceiling, as no path was searched: the equilibrium constant, times the rate at which the two products would rejoin if every collision of hard spheres 5 Å across did so, and at most kT/h. A barrier to rejoining, a change of spin or the need to line up makes the real rate lower, perhaps by powers of ten. It's the forward rate alone, in the high-pressure limit, so a small molecule at a reactor's pressure can be far slower, and a surface far faster. The rates aren't checked against measurements, and an error of 10 kJ/mol changes one 8-fold at 300 °C. The methods share their entropies, whose error can be tenfold too, and isn't in the spread.", "200 °C": {"log10_of_the_rate_per_s": {"ωB97M-V": 10.2, "PBE0-D3(BJ)": 9.2, "r²SCAN-D4": 9.4, "ωB97M(2)": 9.8, "CCSD(T)": 10.0}, "spread_across_methods_in_powers_of_ten": 1.0, "in_ωB97M-V": {"set_by": "the products' parting", "ΔH_kJ_per_mol": 60, "log10_of_the_prefactor_of_exp(−ΔH/RT)_per_s": 16.8}}, "300 °C": {"log10_of_the_rate_per_s": {"ωB97M-V": 11.4, "PBE0-D3(BJ)": 10.5, "r²SCAN-D4": 10.7, "ωB97M(2)": 11.1, "CCSD(T)": 11.2}, "spread_across_methods_in_powers_of_ten": 0.8, "in_ωB97M-V": {"set_by": "the products' parting", "ΔH_kJ_per_mol": 58, "log10_of_the_prefactor_of_exp(−ΔH/RT)_per_s": 16.7}}, "400 °C": {"log10_of_the_rate_per_s": {"ωB97M-V": 12.2, "PBE0-D3(BJ)": 11.5, "r²SCAN-D4": 11.6, "ωB97M(2)": 12.0, "CCSD(T)": 12.1}, "spread_across_methods_in_powers_of_ten": 0.7, "in_ωB97M-V": {"set_by": "the products' parting", "ΔH_kJ_per_mol": 57, "log10_of_the_prefactor_of_exp(−ΔH/RT)_per_s": 16.6}}}, "species": [{"species": "GaCl3(PH3)", "name": "trichloro(phosphine)gallium", "formula": "H3Cl3GaP", "spin": "singlet", "starts_relaxed": {"by the learned potential": 32, "by DFT, until clearly higher": 4}, "in_PBE0-D3(BJ)": {"bonds_to_the_centre": [{"ligand": "Cl", "count": 3, "distances_Å": {"Ga–Cl": 2.145}, "bond_order": 0.88, "relaxed_force_constant_N_per_m": 216, "ligand's_intrinsic_charge_e": -0.35}, {"ligand": "PH3", "count": 1, "distances_Å": {"Ga–P": 2.48}, "bond_order": 0.56, "relaxed_force_constant_N_per_m": 68, "ligand's_intrinsic_charge_e": 0.38}], "angles_degrees": {"Cl–Ga–Cl": [117], "Cl–Ga–P": [100]}, "centre's_charge_e": {"intrinsic": 0.66, "Bader": 1.58}, "dipole_moment_D": 5.82, "highest_filled_level_eV": -8.7, "orbital_gap_eV": 7.41, "zero_point_energy_kJ_per_mol": 80.7, "entropy_at_298_K_J_per_mol_K": 400, "strongest_harmonic_infrared_bands_[cm⁻¹,km/mol]": [[139, 28], [222, 20], [359, 15], [427, 165], [967, 69]], "atoms_Å": "Ga 0.000 0.000 0.000; Cl 1.511 0.589 -1.404; Cl -0.730 -2.011 -0.147; Cl 0.118 0.847 1.967; P -1.949 1.244 -0.895; H -2.354 0.948 -2.209; H -3.167 1.107 -0.206; H -1.839 2.644 -0.962"}}, {"species": "GaCl3", "name": "gallium trichloride", "formula": "Cl3Ga", "spin": "singlet", "starts_relaxed": {"by the learned potential": 16, "by DFT, until clearly higher": 3}, "in_PBE0-D3(BJ)": {"bonds_to_the_centre": [{"ligand": "Cl", "count": 3, "distances_Å": {"Ga–Cl": 2.102}, "bond_order": 1.0, "relaxed_force_constant_N_per_m": 270, "ligand's_intrinsic_charge_e": -0.28}], "angles_degrees": {"Cl–Ga–Cl": [120]}, "centre's_charge_e": {"intrinsic": 0.84, "Bader": 1.62}, "dipole_moment_D": 0.01, "highest_filled_level_eV": -9.49, "orbital_gap_eV": 7.36, "zero_point_energy_kJ_per_mol": 10.2, "entropy_at_298_K_J_per_mol_K": 325, "strongest_harmonic_infrared_bands_[cm⁻¹,km/mol]": [[124, 14], [140, 11], [467, 178]], "atoms_Å": "Ga 0.000 0.000 0.000; Cl 0.460 -2.047 0.132; Cl -1.877 0.615 -0.720; Cl 1.421 1.433 0.589"}}, {"species": "PH3", "name": "phosphine", "formula": "H3P", "smiles": "P", "spin": "singlet"}], "run_times": ["search over shapes, conformers and spins, with the learned potential OrbMol-v2, 3 runs (4 to 8 atoms): 8 to 37 s each on 4 vCPUs (AMD EPYC).", "PBE0-D3(BJ) relaxations and vibrations, in the DFT code, 3 runs (4 to 8 atoms): 8 to 362 s each on 4 vCPUs (AMD EPYC).", "single points in four functionals, with PBE0's charges and bond orders, in the DFT code, 3 runs (4 to 8 atoms): 8 to 75 s each on 4 vCPUs (AMD EPYC).", "CCSD(T) in a triple-zeta basis, and MP2 in a quadruple-zeta one, in the DFT code (8 atoms): 32 s on 16 vCPUs (AMD EPYC).", "CCSD(T) in a triple-zeta basis, and MP2 in a quadruple-zeta one, in the DFT code (4 atoms): 9 s on 8 vCPUs (AMD EPYC).", "CCSD(T) in a triple-zeta basis, and MP2 in a quadruple-zeta one, in the DFT code (4 atoms): 4 s on 4 vCPUs (AMD EPYC).", "PBE0-D3(BJ) single points of the two unrelaxed fragments, in the DFT code (4 atoms): 9 s on 4 vCPUs (AMD EPYC)."]}